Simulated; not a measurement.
{"formula": "MgMnAu4", "space_group": "P4/mmm", "property": "magnetocrystalline anisotropy and orbital moments", "method": {"name": "r²SCAN with spin–orbit coupling, in the projected form, by second variation, summed by tetrahedra", "program": "dft", "known_error": "On 20 ferromagnetic metals in our tests, given their measured structures and orders, it had the measured easy direction for 16 and the anisotropy constant within a factor of two for 10, but another order can reverse its sign. r²SCAN has no unique form for spins that can tilt. On 60 random magnets with small cells, in the DFT code but with smearing, older PAW data and coarser k-meshes, the spin–orbit part in its multicollinear form, which we trust less, differed from the projected form's by a median of 21%, and had the other sign for 6. In the projected form, second variation came within 10% of self-consistent runs for 56 of the 58 of those that had both."}, "notes": ["With so heavy an element, second variation can be a third off a self-consistent result.", "The anisotropy is for 0 K, and includes the dipolar energy. We haven't tested the orbital moments against measurements.", "An element's sites are numbered as they come in the structure.", "The remaining notes are on the crystal's structure and ground state.", "r²SCAN can give a metal moments that are too large, or that the real one lacks, and can choose the wrong order."], "values": {"anisotropy_constant_MJ_per_m3": -1.37, "anisotropy_energy_meV_per_magnetic_atom": -0.88, "easy_plane_at_right_angles_to": "c", "direction_is_clear_of_the_k_point_error": true, "orbital_moments_μB": {"spins along c": {"Mn": 0.011, "Au1": 0.017}, "spins along a": {"Mn": -0.01, "Au1": 0.023}}}, "structure": {"cell": {"a": 3.43, "c": 8.759}, "sites": [["Mg", "1a", 0, 0, 0], ["Mn", "1d", 0.5, 0.5, 0.5], ["Au", "2g", 0, 0, 0.3413], ["Au", "2h", 0.5, 0.5, 0.1633]], "relaxed_in": "r²SCAN", "starting_structure": "a calculated one from the Alexandria database"}, "ground_state": {"method": "r²SCAN", "program": "dft", "energy_above_hull_meV_per_atom": 9, "magnetic_order": "antiferromagnetic"}, "notes_on_the_results": {"notes": ["In the calculated order, spins are parallel out to 7.67 Å, and opposed in all of the Mn–Mn pairs at 8.76 Å and in all at 9.41 Å. The real crystal's pattern can be another.", "Spin–orbit coupling is added to the collinear state by second variation. In r²SCAN the spin moments within atomic spheres are Mn ±4.20, Au1 ±0.05 μB.", "The spins lie in the plane at right angles to c. Along c they cost 0.88 meV per magnetic atom more, so K = −1.37 MJ/m³, to within about 0.06 from the k-points and how they are summed.", "In meV per magnetic atom, the energy along a less that along c is made of −0.71 from spin–orbit coupling in second variation with smearing, −0.01 from removing the smearing and −0.16 from the dipolar fields between the atoms (without a sample's shape). Half the change in each element's spin–orbit energy is Mg +0.00, Mn +0.29, Au −0.85. That splits what two elements cause together equally between them, and would add up to the first part if second order were exact.", "Orbital moments are means over a site's atoms, projected on orthogonalised (Löwdin) atomic orbitals, in second variation, and positive where parallel to the atom's spin.", "The dipolar part is summed over the spin density of the run without spin–orbit coupling. It leaves out each atom's field on itself, taking an atom to be all the points that lie nearest to it.", "In its projected form, r²SCAN sees the spin density only along the direction that is being tested, so a tilt of the spins away from that direction has no exchange field.", "The finest k-mesh has 9,801 points. The directions' energies are summed on it by tetrahedra, which have no smearing but converge more slowly with the k-mesh. The density, the spin and orbital moments and the elements' shares have a Gaussian smearing of 0.1 eV. The PAW data and the cutoff, of 528 eV, are the defaults of the DFT code."]}, "run_times": {"this_property": ["r²SCAN single point (12 atoms, 363 k-points, spin-polarised): 14 s on 8 vCPUs (Intel Xeon).", "NumPy and SciPy, dipolar sum over the spin density: 4 s on 8 vCPUs (Intel Xeon).", "r²SCAN single point with force-theorem magnetic anisotropy, continued from the converged state, 2 runs (12 atoms, 363 k-points, spin-polarised): 3.8 min (2,904-point k-mesh for the non-self-consistent bands) and 9.6 min (9,801-point k-mesh for the non-self-consistent bands) on 8 vCPUs (Intel Xeon).", "Together these used 1.8 vCPU-hours."]}}